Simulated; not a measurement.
{"formula": "YN", "space_group": "Fm-3m", "property": "an insulator's optical gap, which is its quasiparticle gap less the exciton's binding", "method": {"name": "G₀W₀ with the Wannier–Mott model, starting from the crystal as relaxed in r²SCAN", "program": "dft", "as_run": ["Optical gap by G₀W₀, with the Wannier–Mott model in place of the Bethe–Salpeter equation, in the DFT code, from r²SCAN's states on its structure from r²SCAN. Spin–orbit coupling, phonons and the ions' screening are left out."], "by_quantity": ["optical gap: G₀W₀ and the Wannier–Mott model, for the lowest exciton, which may be dark or indirect; estimated for the indirect exciton, with the direct one at 1.54 eV, and with the binding by the Wannier–Mott model"], "in_general": "The lowest singlet exciton's binding energy is taken off G₀W₀'s gap from r²SCAN, which copper can make 1 eV too low. Spin–orbit coupling, phonons and the ions' screening are left out. The result missed 45 measured optical gaps above 3 eV by 0.4 eV on average, against HSE06's 0.8. It was 0.3 eV too high in d⁰ and f⁰ oxides under 5 eV, probably partly because our basis is incomplete, and averaged 0.3 too low above 5 eV. The DFT code calculates the quasiparticle levels and solves the equation. Our own scripts extrapolate both in k-points and basis, subtract the binding from the gap, and solve the Wannier–Mott model for an exciton that is too wide.", "caveats": ["No parameter was fitted to measurement, but r²SCAN is G₀W₀'s usual start here because it came nearest to measured gaps in tests, which may have included this crystal."]}, "notes": ["Optical gap by G₀W₀, with the Wannier–Mott model in place of the Bethe–Salpeter equation, in the DFT code, from r²SCAN's states on its structure from r²SCAN. Spin–orbit coupling, phonons and the ions' screening are left out."], "caution": "Some of these results are doubtful; see the notes after them.", "structure": {"cell": {"a": 4.896}, "sites": [["Y", "4a", 0, 0, 0], ["N", "4b", 0.5, 0.5, 0.5]], "relaxed_in": "r²SCAN", "starting_structure": "a measured one from the Crystallography Open Database"}, "values": {"optical_gap_by_G₀W₀_and_the_Wannier–Mott_model_in_eV": "1.09 (estimated for the indirect exciton, with the direct one at 1.54 eV, and with the binding by the Wannier–Mott model)", "energy_of_the_lowest_direct_exciton_by_G₀W₀_and_the_Wannier–Mott_model_in_eV": 1.54, "excess_of_the_least_direct_gap_over_the_band_gap_by_G₀W₀_before_the_exciton_in_eV": 0.45, "binding_energy_of_the_exciton_that_the_optical_gap_counts_in_eV": "0.03 (by the Wannier–Mott model)", "band_gap_by_G₀W₀_before_the_exciton_in_eV": 1.12, "is_found_to_have_a_dark_or_weak_lowest_exciton_with_no_bright_line_within_0.4_eV_(counted_as_no_if_its_brightness_isn't_calculated)": false}, "notes_on_the_results": {"notes": ["Band gap by G₀W₀: 1.12 eV, indirect, from Γ to X. The least direct gap is 1.57 eV, at X.", "The bands' curvature at r²SCAN's least direct gap suggests, by its mean over directions, an exciton with a radius of 38 Å, too wide for the equation's k-meshes, so the equation wasn't tried. The Wannier–Mott model stands in, with r²SCAN's masses and an electronic permittivity of 9.57 by perturbation theory. It gives a binding energy of 0.03 eV. The model is solved variationally, with a hydrogen-like orbit that has its own radius along each axis, since a mean over directions would bind this exciton too weakly. The exciton's brightness isn't calculated.", "Optical gap: 1.09 eV, with a numerical error of about 0.07 eV. That is an estimate of the indirect exciton's energy. Only the direct exciton is calculated, which lies at 1.54 eV, and the indirect one is taken to be bound as strongly. Light makes an indirect exciton only with a phonon, so absorption begins weakly."], "on_the_method": {"caveats": ["The bands' curvature at r²SCAN's least direct gap suggests, by its mean over directions, an exciton with a radius of 38 Å, too wide for the equation's k-meshes, so the equation wasn't tried. The Wannier–Mott model stands in, with r²SCAN's masses and an electronic permittivity of 9.57 by perturbation theory. It gives a binding energy of 0.03 eV.", "Optical gap: 1.09 eV, with a numerical error of about 0.07 eV. That is an estimate of the indirect exciton's energy."], "uncertainty_of_the_calculation": {"optical gap": "0.07 eV"}}}, "run_times": {"this_calculation": ["G₀W₀@r²SCAN quasiparticle energies with their ground state, 6 runs (2 atoms): from 2 s (16 k-points, 75 bands, 100 eV screening cutoff) to 55 s (8×8×8 k-mesh, 75 bands, 100 eV screening cutoff) on 4 vCPUs (AMD EPYC), summing to 2.0 min.", "r²SCAN single point with band energies, 3 runs (2 atoms): from 1 s (9×9×9 k-mesh, bands at 13 k-points) to 2 s (11×11×11 k-mesh, bands at 53 k-points) on 4 vCPUs (AMD EPYC), summing to 4 s.", "r²SCAN DFPT permittivity and Born charges with their ground state (2 atoms, 11×11×11 k-mesh, 12×12×12 k-mesh for the field's response in a reduced basis, 16×16×16 k-mesh for the sum of the electric susceptibility): 23 s on 4 vCPUs (AMD EPYC).", "Together these used 9.9 vCPU-minutes."]}}